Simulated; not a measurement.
{"formula": "Ba2AuSb3", "space_group": "Fmmm", "property": "optical response and colour of a metal", "method": {"name": "r²SCAN+rVV10", "program": "dft", "known_error": "In our tests on 21 metals, its reflectance near 633 nm missed the measured one by 4 percentage points in the median, but by 19 to 28 in copper, TiN and AuAl₂, and in an earlier test by 38 in VN."}, "notes": ["The spectrum is that of independent particles, without local fields or spin–orbit coupling. The free electrons' damping isn't calculated, but taken as 0.1 eV. The transitions between bands are smeared by 0.1 eV, and their lifetimes, which would smooth peaks and dips, are left out.", "A reflectance is a flat surface's at normal incidence, and the colour is that of its mirror reflection in daylight. They and ε are means over polarisations. The film is free-standing and has that mean ε, and the sunlight is AM1.5G. The sphere is far smaller than the wavelength, and a value for a range is a mean over photon energy.", "The lowest plasmon is taken as the first energy at which ε₁ rises through zero with an ε₂ under 2, or under 5 if that zero is sharp. The strongest peak of energy loss can lie far higher. Over 8 eV ε₁ often grazes zero, so the plasmon can be many eV wide, and another zero could have counted. Its energy hasn't been tested against measurement."], "structure": {"cell": {"a": 9.617, "b": 10.39, "c": 16.215}, "sites": [["Ba", "8f", 0.25, 0.25, 0.25], ["Ba", "8g", 0.2418, 0, 0], ["Au", "8i", 0, 0, 0.3253], ["Sb", "8i", 0, 0, 0.1614], ["Sb", "16m", 0, 0.2204, 0.4114]], "relaxed_in": "r²SCAN+rVV10", "starting_structure": "a calculated one from the Alexandria database"}, "values": {"unscreened_plasma_energy_of_free_electrons_eV": 2.48, "least_unscreened_plasma_energy_over_polarisations_eV": 1.35, "polarisation_of_plasmon_and_onset": "along b", "lowest_plasmon_eV": 10.6, "interband_onset_eV": null, "reflectance_percent": {"450 nm": 45, "550 nm": 45, "633 nm": 47, "650 nm": 47}, "permittivity_at_633_nm": {"ε1": 5.3, "ε2": 17}, "interband_ε2": {"0.5 eV": 12, "0.75 eV": 12, "1 eV": 13, "1.25 eV": 13, "1.5 eV": 15, "2 eV": 17, "3 eV": 10, "5 eV": 5.9}, "colour_CIELAB": {"L*": 73, "a*": 1, "b*": 1, "C*": 1}, "sunlight_absorbed_by_an_opaque_piece_percent": 56, "daylight_through_a_10_nm_film_percent": 29, "width_of_hyperbolic_range_eV": 0.0, "absorption_of_a_small_sphere_in_water_um2_per_um3": {"400 to 700 nm": 14, "700 to 1350 nm": 4.4}, "mean_interband_ε2_from_800_to_2500_nm": 13}, "ground_state": {"method": "r²SCAN+rVV10", "program": "dft", "energy_above_hull_meV_per_atom": 87, "magnetic_order": "none"}, "notes_on_the_results": {"notes": ["The free electrons' plasma energy is 2.48 eV (1.3 along a, 3.3 along b and 2.5 along c). The plasmon is given for light polarised along b, where the crystal conducts best. That polarisation's ε₁ first rises through zero at 0.68 eV, but with an ε₂ of 17 that is too damped to count as a plasmon. The lowest zero that is sharp, or has little loss, is the plasmon at 10.60 eV.", "Up to 8 eV, the mean ε₂ of the transitions between bands has a local peak of 18 at 1.8 eV. For light polarised along b, the ε₂ of the transitions between bands is already over 1 at 0.3 eV, the lowest energy that is looked at, so no onset is given. A clear window, in which it stays under 1 just above the plasmon, is looked for only where the plasmon lies under 5 eV.", "At 633 nm, by axis, ε is 8.0 + 7.3i along a, −4.5 + 24i along b and 12 + 20i along c. Depending on the polarisation, it reflects 32% along a, 60% along b and 49% along c, a contrast of 29 points by the unrounded values.", "The absorption of a small sphere of it in water has no strong, clear peak between 0.5 and 5 eV, but rises to 76 μm² per μm³ by 5 eV. The sphere's plasmon needs ε₁ near −3.5 and a small ε₂.", "From 1.83 eV to 6.02 eV, ε₁ is negative for one polarisation and positive for another, and that is the widest of several such stretches. But to count as hyperbolic it has to be larger in size than ε₂ in both, and no such range is 0.05 eV wide. Within that stretch it comes nearest at 4.64 eV, where ε is 3.6 + 5.6i along a, −2.1 + 7.0i along b and −4.3 + 6.7i along c."]}, "run_times": {"this_property": ["r²SCAN+rVV10 single point with independent-particle optics (12 atoms, 144 k-points, 36-point k-mesh for the optics, 213 bands, k·p interpolation between the k-points): 25 s on 16 vCPUs (AMD EPYC)."]}}